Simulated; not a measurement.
{"material": "amorphous Ge₀.₇B₀.₃O₁.₁₃N₀.₄₈ on 4H-SiC", "family": "amorphous insulators on GaN and silicon carbide", "design": {"channel": "4H-SiC", "host": "Ge", "guest": "B", "share": 0.3, "nitrogen": 0.3}, "what": "one cell of amorphous Ge₀.₇B₀.₃O₁.₁₃N₀.₄₈", "formula": "B14Ge33N22O54", "method": "Quenched from the melt with the learned potential PET-MAD, which also gave the vibrations, and relaxed with its cell in r²SCAN (our DFT code). The gap with vibrations is from one snapshot, so its difference from the gap at rest is noisy. A gap is at Γ. It passes over one filled level for every 20 anions, and up to as many empty ones that are spread over fewer than ten atoms. The optical permittivity is from r²SCAN in VASP.", "check_against_measurements": {"summary": "Barriers for holes were compared with 18 photoemission values from three groups, mostly of simple oxides on GaN. A change of insulator within one group's values was 0.63 eV off, against 1.03 eV for predicting no change, but among the metal oxides alone it was hardly better than predicting no change. Barriers for electrons failed the same check (1.6 eV off, no better than no change), and oxynitrides, the interface's own dipole and the other properties are unchecked.", "properties": {"barrier for holes": {"bar": "missed, with an error in a change of 0.63 eV, where 0.5 was allowed and predicting no change gives 1.03", "least_change_taken_as_resolved": "0.65 eV"}}, "failed": {"barrier for electrons": "an error in a change of 1.63 eV, against a bar of 0.50 and 1.60 for predicting no change"}}, "known_limit": "Against 12 measured cases on GaN and SiC, ten of this method's conduction edges were within about 0.8 eV, as often high as low. MgO's was about 3 eV too low, and that of an oxide of Al and Ti 1.5 eV too high. So a change in the barrier for electrons between insulators was no better than predicting none.", "caveats": ["By our own rule, a cell is partly crystallised if its cations' strongest Bragg peak is over half a perfect crystal's. Glassy ones have 0.15 to 0.4 of it, and some lie between.", "The hybrid's gaps of these glasses can miss those of real films by about 2 eV either way. Silica's is 9.9 eV against a measured 8.9 (Afanas'ev and Stesmans, 2000), and MgO's barriers on GaN are 2.3 eV for holes and 0.1 for electrons, against a measured 1.2 and 2.8 (Supardan and colleagues, 2019)."], "quench_ps": 14.7, "partly_crystallised": false, "density_g_cm3": 3.444, "optical_permittivity_zz": 2.978, "gap_ev": {"r2scan": 2.942, "hse06": 4.043, "dielectric_dependent_pbe0": 5.623, "dielectric_dependent_pbe0_with_vibrations": 5.243}, "cations": {"B": {"anions_around": 2.929, "median_bond_angstrom": 1.376}, "Ge": {"anions_around": 4.091, "median_bond_angstrom": 1.793}}, "largest_force_left_ev_angstrom": 0.036, "structure_from_learned_potential": {"lattice_angstrom": [[12.14, 0.0, 0.0], [0.0, 12.14, 0.0], [0.0, 0.0, 12.14]], "sites_fractional": [["O", 0.7546, 0.6902, 0.9089], ["O", 0.4304, 0.1493, 0.2443], ["O", 0.6276, 0.3964, 0.7309], ["Ge", 0.2167, 0.2532, 0.1241], ["Ge", 0.3638, 0.7286, 0.6939], ["Ge", 0.8377, 0.8267, 0.3896], ["B", 0.5888, 0.7053, 0.1282], ["O", 0.3594, 0.6376, 0.807], ["N", 0.7265, 0.3746, 0.2391], ["O", 0.2019, 0.7139, 0.8888], ["Ge", 0.622, 0.3423, 0.866], ["Ge", 0.8757, 0.1948, 0.5154], ["Ge", 0.7688, 0.9571, 0.793], ["Ge", 0.9876, 0.6737, 0.4649], ["O", 0.8474, 0.0538, 0.5007], ["O", 0.0888, 0.0795, 0.7785], ["B", 0.2831, 0.1545, 0.5155], ["O", 0.5857, 0.574, 0.8852], ["B", 0.438, 0.233, 0.1679], ["O", 0.5453, 0.9213, 0.2873], ["O", 0.2964, 0.3908, 0.8992], ["Ge", 0.7689, 0.1255, 0.9683], ["B", 0.8165, 0.5786, 0.3569], ["O", 0.8581, 0.5558, 0.0334], ["B", 0.2603, 0.6201, 0.0855], ["Ge", 0.6673, 0.2416, 0.1963], ["Ge", 0.6615, 0.0062, 0.2945], ["Ge", 0.1006, 0.0878, 0.6349], ["O", 0.0657, 0.0182, 0.3249], ["O", 0.9946, 0.1312, 0.1823], ["O", 0.6285, 0.0011, 0.444], ["O", 0.8776, 0.5297, 0.8033], ["Ge", 0.1567, 0.3571, 0.8866], ["O", 0.3568, 0.2605, 0.0959], ["O", 0.2906, 0.5892, 0.1895], ["N", 0.6675, 0.7066, 0.6793], ["O", 0.0154, 0.6843, 0.9296], ["Ge", 0.9675, 0.1363, 0.8375], ["O", 0.1528, 0.6509, 0.0676], ["N", 0.4834, 0.7297, 0.1828], ["N", 0.164, 0.3226, 0.7325], ["O", 0.3288, 0.9355, 0.2336], ["Ge", 0.954, 0.5525, 0.9278], ["Ge", 0.2704, 0.3558, 0.6294], ["Ge", 0.5863, 0.5364, 0.4276], ["Ge", 0.0977, 0.9282, 0.4296], ["N", 0.1228, 0.2635, 0.0064], ["Ge", 0.8976, 0.5313, 0.6629], ["O", 0.6125, 0.6603, 0.4942], ["O", 0.2399, 0.1095, 0.6099], ["N", 0.5065, 0.5125, 0.3023], ["O", 0.3829, 0.383, 0.7159], ["O", 0.4894, 0.9351, 0.0552], ["O", 0.8844, 0.4922, 0.3688], ["Ge", 0.7357, 0.1577, 0.7226], ["O", 0.8928, 0.3483, 0.0187], ["Ge", 0.6345, 0.4912, 0.2147], ["Ge", 0.9827, 0.241, 0.0761], ["Ge", 0.6925, 0.3822, 0.6068], ["O", 0.3341, 0.62, 0.9996], ["N", 0.7616, 0.2484, 0.6042], ["O", 0.5342, 0.2909, 0.1618], ["N", 0.6349, 0.5943, 0.1115], ["O", 0.6846, 0.0184, 0.1446], ["O", 0.3112, 0.264, 0.5206], ["B", 0.0964, 0.3772, 0.2703], ["O", 0.9579, 0.2807, 0.7997], ["O", 0.9849, 0.8281, 0.4298], ["N", 0.7227, 0.9806, 0.9349], ["N", 0.9247, 0.6693, 0.6055], ["O", 0.2176, 0.4632, 0.5401], ["O", 0.7054, 0.5696, 0.3336], ["Ge", 0.8713, 0.367, 0.2929], ["O", 0.2924, 0.0863, 0.4242], ["N", 0.1197, 0.6118, 0.4417], ["N", 0.1937, 0.128, 0.2085], ["Ge", 0.6385, 0.6916, 0.8267], ["B", 0.3862, 0.3727, 0.8314], ["O", 0.5985, 0.413, 0.4989], ["O", 0.2552, 0.7194, 0.6014], ["B", 0.1215, 0.6852, 0.963], ["O", 0.7879, 0.9182, 0.2995], ["O", 0.5659, 0.822, 0.8583], ["N", 0.6887, 0.2055, 0.8541], ["O", 0.4792, 0.3404, 0.8849], ["O", 0.3591, 0.6646, 0.3927], ["Ge", 0.7142, 0.5622, 0.9829], ["B", 0.7825, 0.3338, 0.0224], ["O", 0.7776, 0.4972, 0.5906], ["Ge", 0.7214, 0.9952, 0.5462], ["B", 0.4804, 0.8509, 0.8005], ["B", 0.2996, 0.6578, 0.8986], ["B", 0.147, 0.4879, 0.4546], ["N", 0.0143, 0.2016, 0.5783], ["N", 0.9953, 0.3487, 0.2138], ["N", 0.9227, 0.13, 0.9768], ["Ge", 0.028, 0.3137, 0.6773], ["B", 0.0832, 0.0935, 0.2368], ["O", 0.6546, 0.7879, 0.0881], ["N", 0.6698, 0.0155, 0.6842], ["Ge", 0.41, 0.6243, 0.2615], ["N", 0.7438, 0.2275, 0.0724], ["N", 0.8664, 0.6825, 0.3729], ["O", 0.077, 0.4766, 0.9056], ["O", 0.8661, 0.2643, 0.3936], ["O", 0.1962, 0.3614, 0.2199], ["B", 0.5819, 0.6779, 0.6019], ["Ge", 0.4545, 0.8807, 0.1865], ["O", 0.0739, 0.965, 0.5652], ["O", 0.7786, 0.8483, 0.5273], ["O", 0.8411, 0.8379, 0.7545], ["Ge", 0.6363, 0.9257, 0.045], ["O", 0.1033, 0.4182, 0.3794], ["O", 0.4759, 0.6617, 0.6285], ["Ge", 0.8055, 0.7551, 0.6439], ["Ge", 0.3126, 0.0735, 0.2799], ["Ge", 0.2388, 0.7059, 0.4597], ["O", 0.674, 0.1517, 0.3067], ["N", 0.8583, 0.0738, 0.7587], ["O", 0.2048, 0.837, 0.406], ["O", 0.9926, 0.4376, 0.6121], ["N", 0.3951, 0.8661, 0.7373], ["N", 0.7032, 0.4092, 0.9727]]}, "structure_after_r2scan": {"lattice_angstrom": [[12.167, 0.52, 0.022], [0.52, 12.28, 0.269], [0.022, 0.269, 12.034]], "sites_fractional": [["O", 0.7528, 0.6949, 0.9057], ["O", 0.4355, 0.1499, 0.2584], ["O", 0.6236, 0.41, 0.7307], ["Ge", 0.2165, 0.256, 0.1268], ["Ge", 0.3634, 0.7088, 0.698], ["Ge", 0.8361, 0.8308, 0.3858], ["B", 0.5887, 0.7151, 0.1233], ["O", 0.3608, 0.6151, 0.8121], ["N", 0.7291, 0.38, 0.2345], ["O", 0.1908, 0.6885, 0.8796], ["Ge", 0.6213, 0.3518, 0.8672], ["Ge", 0.8756, 0.1957, 0.5178], ["Ge", 0.7708, 0.9609, 0.7928], ["Ge", 0.9894, 0.6713, 0.4619], ["O", 0.8441, 0.0609, 0.4997], ["O", 0.089, 0.0609, 0.7826], ["B", 0.288, 0.138, 0.5286], ["O", 0.5871, 0.5908, 0.8786], ["B", 0.4397, 0.2305, 0.1743], ["O", 0.5612, 0.9174, 0.2838], ["O", 0.2902, 0.381, 0.8982], ["Ge", 0.7687, 0.1254, 0.9741], ["B", 0.8168, 0.5866, 0.3532], ["O", 0.8545, 0.5476, 0.0305], ["B", 0.2518, 0.6223, 0.0909], ["Ge", 0.6692, 0.2523, 0.1968], ["Ge", 0.659, 0.0155, 0.291], ["Ge", 0.101, 0.0712, 0.6374], ["O", 0.0737, 0.0234, 0.3356], ["O", 0.9994, 0.1299, 0.1832], ["O", 0.6237, 0.0115, 0.4415], ["O", 0.8727, 0.5283, 0.7995], ["Ge", 0.1551, 0.3453, 0.8834], ["O", 0.3573, 0.251, 0.0979], ["O", 0.2841, 0.6139, 0.1996], ["N", 0.6679, 0.7209, 0.6726], ["O", 0.0041, 0.6753, 0.9249], ["Ge", 0.9657, 0.1245, 0.8368], ["O", 0.1421, 0.647, 0.0671], ["N", 0.4828, 0.7417, 0.1799], ["N", 0.1639, 0.3091, 0.7323], ["O", 0.3359, 0.9452, 0.2451], ["Ge", 0.9489, 0.5479, 0.9231], ["Ge", 0.2722, 0.3408, 0.6325], ["Ge", 0.5854, 0.5544, 0.4251], ["Ge", 0.0932, 0.9195, 0.4339], ["N", 0.1262, 0.2523, 0.0053], ["Ge", 0.897, 0.5287, 0.6585], ["O", 0.6102, 0.6737, 0.4897], ["O", 0.2389, 0.0921, 0.6199], ["N", 0.5126, 0.5247, 0.2993], ["O", 0.3826, 0.3676, 0.7171], ["O", 0.487, 0.9519, 0.0559], ["O", 0.8853, 0.4957, 0.3611], ["Ge", 0.7335, 0.1634, 0.7237], ["O", 0.8938, 0.3419, 0.0151], ["Ge", 0.6407, 0.5042, 0.2149], ["Ge", 0.9859, 0.2292, 0.0677], ["Ge", 0.6946, 0.3937, 0.6086], ["O", 0.3275, 0.6086, 0.0068], ["N", 0.763, 0.2565, 0.6071], ["O", 0.5292, 0.2903, 0.1655], ["N", 0.6343, 0.6036, 0.1048], ["O", 0.6743, 0.0306, 0.1375], ["O", 0.3181, 0.2427, 0.5343], ["B", 0.0975, 0.3826, 0.2654], ["O", 0.9576, 0.2691, 0.7966], ["O", 0.9843, 0.825, 0.4257], ["N", 0.7254, 0.9853, 0.9359], ["N", 0.925, 0.6655, 0.6034], ["O", 0.2228, 0.4486, 0.5356], ["O", 0.7057, 0.5822, 0.3291], ["Ge", 0.8752, 0.3713, 0.2905], ["O", 0.3042, 0.0743, 0.4381], ["N", 0.1248, 0.6065, 0.4396], ["N", 0.1945, 0.1406, 0.2263], ["Ge", 0.6384, 0.7065, 0.8208], ["B", 0.3839, 0.3691, 0.8335], ["O", 0.6014, 0.4298, 0.4984], ["O", 0.2574, 0.6916, 0.6057], ["B", 0.1106, 0.6715, 0.9575], ["O", 0.7928, 0.9319, 0.295], ["O", 0.5576, 0.8377, 0.8485], ["N", 0.6891, 0.2121, 0.8561], ["O", 0.4796, 0.3554, 0.892], ["O", 0.3672, 0.6627, 0.3972], ["Ge", 0.7117, 0.5653, 0.9772], ["B", 0.7838, 0.334, 0.02], ["O", 0.7762, 0.5036, 0.5889], ["Ge", 0.719, 0.0081, 0.543], ["B", 0.4636, 0.849, 0.7958], ["B", 0.2939, 0.637, 0.8995], ["B", 0.1521, 0.4819, 0.4495], ["N", 0.0156, 0.1923, 0.578], ["N", 0.0005, 0.3485, 0.2152], ["N", 0.924, 0.1216, 0.9783], ["Ge", 0.0295, 0.3013, 0.6745], ["B", 0.0887, 0.0989, 0.2464], ["O", 0.6536, 0.7954, 0.0859], ["N", 0.6706, 0.0295, 0.6834], ["Ge", 0.4104, 0.6377, 0.2578], ["N", 0.7471, 0.2313, 0.073], ["N", 0.8646, 0.686, 0.3729], ["O", 0.0731, 0.4677, 0.9009], ["O", 0.865, 0.2702, 0.3953], ["O", 0.1961, 0.3728, 0.207], ["B", 0.5855, 0.6844, 0.6005], ["Ge", 0.4604, 0.8912, 0.1897], ["O", 0.0729, 0.9529, 0.5709], ["O", 0.781, 0.8586, 0.5244], ["O", 0.8383, 0.8373, 0.7523], ["Ge", 0.6341, 0.9356, 0.0437], ["O", 0.1083, 0.4197, 0.3746], ["O", 0.4878, 0.6538, 0.6378], ["Ge", 0.806, 0.76, 0.6414], ["Ge", 0.3189, 0.0794, 0.2934], ["Ge", 0.2405, 0.6925, 0.4626], ["O", 0.6831, 0.155, 0.3047], ["N", 0.859, 0.0713, 0.7573], ["O", 0.204, 0.827, 0.4106], ["O", 0.9912, 0.4288, 0.6077], ["N", 0.3745, 0.8449, 0.7381], ["N", 0.7027, 0.4144, 0.9693]]}, "run_times": ["r²SCAN and HSE06 on the channel's crystal in our DFT code (8 atoms): 8 s on 16 vCPUs (Intel Xeon).", "melt, quench and vibrations of the glass with PET-MAD, 6 runs (123 atoms): 2,557 to 3,940 s each on 4 vCPUs (AMD EPYC).", "r²SCAN relaxation of the glass in our DFT code, 6 runs (123 atoms): 211 to 598 s each on 16 vCPUs (Intel Xeon).", "levels of the glass in our DFT code, once with HSE06 and twice with dielectric-dependent PBE0, 6 runs (123 atoms): 546 to 910 s each on 16 vCPUs (Intel Xeon).", "melt and quench of the insulator on the channel with PET-MAD, 10 runs (301 atoms): 1,029 to 2,739 s each on 16 vCPUs (AMD EPYC, Intel Xeon).", "r²SCAN relaxation of the stack in our DFT code, 10 runs (397 atoms): 210 to 754 s each on 16 vCPUs (Intel Xeon)."]}